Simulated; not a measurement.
{"property": "adsorption energy", "adsorbate": "GaEt3", "adsorbate_name": "triethylgallium", "adsorbate_formula": "C6H15Ga", "surface": "bare Rh(111)", "series": ["Adsorption of compounds of Ga on bare Rh(111), changing the ligands", "Adsorption of GaEt3 on the close-packed faces of bare metals, changing the metal"], "definition": "The energy of the slab with one adsorbate, less those of the relaxed clean slab and the free adsorbate, so that a negative one means binding. It has no zero-point, thermal or spin–orbit term.", "method": "Plane-wave PAW DFT, with a dipole correction and Gaussian smearing of 0.2 eV, extrapolated to none. r²SCAN+rVV10 relaxed the slabs at a cutoff of 570 eV with a shifted 2×2 mesh, and their energies are single points with a Γ-centred 3×3 mesh. rev-vdW-DF2 and vdW-DF2 each relaxed the lowest structure and its references again, with no search of its own (so a looser form may be lower in it) and with the slab scaled to its own lattice, at 510 eV (570 for vdW-DF2). The free adsorbate is in a box, at Γ with 0.01 eV of smearing, relaxed from a conformer that the learned potential OrbMol chose. The DFT code's cutoffs are the middle of a smooth edge, and its single points have its search for lower electronic states. The slab's runs have no spin, though r²SCAN+rVV10 would lower the clean one's free energy at this smearing by 0.10 eV by making it magnetic, which is probably an artefact.", "slab": "The slab was cut from the bulk crystal, with 4 atomic layers. The lowest 2 are held at the bulk's places. Its cell has 64 Rh, and one adsorbate on one side, which is 1.01 per nm².", "search": "The learned potential PET-MAD with D3 and another learned potential proposed poses from 240 starts and 48 further moves. DFT took a few steps in 21 trials, and went on to relax 8. The search was for the whole molecule, and didn't look for its reactions, whose products may lie much lower. Starts were put in contact, so a barrier may lie between the gas and a structure here.", "known_errors": "Against 16 measured energies of NH₃ and small organic molecules on Cu, Ag, Au and Pt, r²SCAN+rVV10 failed our check. It missed them by 0.22 eV on average (31% of their mean), always binding too strongly, and changes between like cases by 0.22 eV (42%). The other methods' errors in the energies were 11% in rev-vdW-DF2, 34% in vdW-DF2 and 55% in RPBE (4 cases). None of those adsorbates had Ga. Against the RPA on its own structures, on Cu, Ru, Mo and TiN, r²SCAN+rVV10 bound molecules more strongly by 0.42 eV on average (44%, in 38 cases), and atoms and radicals by 0.45 eV (12%, in 17). rev-vdW-DF2 did so by 21% and 13%. In 70 random cases, two searches that were at least as thorough as this one differed by over 0.05 eV in five (by up to 1.2 eV, or about 50%), and in a sixth only one of them found a minimum with the molecule whole. So a lower structure is missed in a few per cent or more. In 25 cases, 1.3 to 2 times the area moved the energy by 0.02 eV on average (1%), and 0.19 at most. On ten metallic faces two more held layers moved CO's and O's energies by 0.06 eV on average (2%), and by 0.13 at most.", "adsorption_energy_eV": {"r²SCAN+rVV10": -1.05, "rev-vdW-DF2": -0.78, "vdW-DF2": -0.56}, "agreement": "The 3 functionals agree on the sign. They span 0.49 eV, or 47% of r²SCAN+rVV10's value.", "lower_product_from_another_start": {"about": "So in r²SCAN+rVV10 the whole adsorbate is at best metastable. The barrier to this wasn't calculated and may be high, and other products may lie lower.", "binding": "It is split into C2H5Ga (bonded to the surface's Rh) and 2 × C2H5 (bonded to the surface's Rh). Within the adsorbate 2 Ga–C bonds opened.", "energy_from_the_same_zero_eV": {"r²SCAN+rVV10": -3.44, "rev-vdW-DF2": -2.98, "vdW-DF2": -2.0}}, "log10_of_the_desorption_rate_per_s": {"about": "Only an estimate, which takes the binding energy for the barrier. Its prefactor of 1e16 per second is assumed, and could be off by two or three powers of ten. Each 0.1 eV of error in the energy is about another, and r²SCAN+rVV10 mostly binds too strongly, so the true rate is probably higher, and may lie outside the range. A reaction may come first.", "150 °C": {"r²SCAN+rVV10": 3, "range_over_the_functionals": [3, 9]}, "300 °C": {"r²SCAN+rVV10": 7, "range_over_the_functionals": [7, 11]}}, "in_r²SCAN+rVV10": {"geometry": {"about": "A bond here is a distance within 0.4 Å of the sum of two covalent radii, or 0.3 Å with H, and a partial one within about 0.7 Å.", "binding": "Its H is near enough to the surface's Rh for a long or partial bond.", "bonds_to_the_surface": {"adsorbate H (which had bonds to 1 C) to surface Rh": {"ang": [2.04], "bond_index_ICOBI": [0.06]}}, "height_of_its_lowest_C_over_the_outermost_Rh_ang": 2.73, "its_most_changed_bonds_free_and_adsorbed_ang": {"C–H": [[1.097, 1.129], [1.097, 1.129], [1.096, 1.107], [1.094, 1.104]], "C–C": [[1.528, 1.518], [1.528, 1.518], [1.528, 1.528]]}, "largest_move_in_the_slab_but_for_H_ang": {"Rh": 0.06}, "shortest_distance_to_its_periodic_images_ang": 3.2}, "parts_of_the_energy_eV": {"straining_the_slab": 0.05, "straining_the_adsorbate": 0.19, "between_its_periodic_images_without_the_slab": -0.01, "joining_the_two_in_those_shapes": -1.28}, "rVV10's_term_within_the_whole_eV": -0.64, "bader_charges_e": {"net_on_the_adsorbate's_atoms": 0.09, "at_its_closest_bonds_before_and_after": {"adsorbate H (which had bonds to 1 C)": [-0.02, -0.02], "surface Rh": [-0.06, 0.01]}}, "dipole_of_the_free_adsorbate_debye": 0.01, "work_function_clean_and_covered_eV": [5.23, 3.96], "d_band_centre_of_the_clean_site_from_the_fermi_level_eV": {"Rh": -1.91}, "structure": {"about": "In Å, from the slab's nearest atom, with z along the outward normal.", "cell_ang": [[10.714, 0.0, 0.0], [-5.357, 9.279, 0.0], [0.0, 0.0, 27.0]], "adsorbate": ["Ga 0.71 -1.16 3.85", "C -0.88 1.38 3.20", "C -0.01 0.26 2.67", "H -1.13 2.12 2.42", "H -1.83 1.00 3.58", "H -0.38 1.93 4.01", "H 0.91 0.66 2.19", "H -0.57 -0.37 1.92", "C 1.30 -2.28 6.52", "C 0.75 -1.05 5.81", "H 2.33 -2.50 6.21", "H 1.32 -2.15 7.61", "H 0.71 -3.17 6.31", "H -0.27 -0.83 6.14", "H 1.34 -0.16 6.05", "C 2.27 -3.74 3.21", "C 1.38 -2.62 2.70", "H 3.22 -3.37 3.57", "H 1.78 -4.30 4.02", "H 2.49 -4.47 2.41", "H 0.45 -3.01 2.24", "H 1.93 -2.01 1.92"], "nearest_atoms_of_the_slab": ["Rh 0.00 0.00 0.00", "Rh 1.36 -2.36 -0.01", "Rh 2.69 -4.67 -0.06", "Rh -1.34 2.31 -0.06", "Rh 1.36 2.32 -0.07", "Rh 0.00 -4.67 -0.07", "Rh -1.35 -2.35 -0.07", "Rh -2.69 -0.02 -0.06", "Rh 4.05 -2.34 -0.06", "Rh 2.71 -0.01 -0.07", "Rh 1.34 -6.98 -0.06", "Rh 0.01 4.62 -0.06"]}}, "as_the_other_functionals_relaxed_it": {"rev-vdW-DF2": {"lattice_longer_by_percent": 0.6, "distance_from_its_H_to_Rh_ang": 2.06}, "vdW-DF2": {"lattice_longer_by_percent": 4.3, "distance_from_its_H_to_Rh_ang": 2.33}}, "orbital_levels_from_the_vacuum_eV": {"about": "An empty level within 1.2 eV of the vacuum is left out.", "r²SCAN+rVV10": {"free_adsorbate": {"highest_filled": -5.84}}}, "runs_below": "They are those on the slab with its adsorbate, and any that ran out of memory. The references' had like inputs, and are left out with their warnings. The first steps were stopped after six on purpose, which the DFT code can call a failure.", "run_times": ["relaxations with a learned potential, and not DFT (86 atoms): 27 s on one shared H100.", "search for poses with the learned potential PET-MAD-S 1.6.0 and D3 (86 atoms): 1,324 s on 16 vCPUs (AMD EPYC).", "r²SCAN+rVV10 first steps from several poses in the DFT code, 6 runs (86 atoms): 408 to 2,516 s each on 8 vCPUs (AMD EPYC, Intel Xeon).", "r²SCAN+rVV10 relaxation, 8 runs (86 atoms): 103 to 2,382 s each on 8 vCPUs (AMD EPYC, Intel Xeon).", "r²SCAN+rVV10 single point, 2 runs (86 atoms): 321 to 745 s each on 8 vCPUs (AMD EPYC).", "rev-vdW-DF2 relaxation, 2 runs (86 atoms): 622 to 836 s each on 8 vCPUs (Intel Xeon).", "rev-vdW-DF2 single point, 2 runs (86 atoms): 217 to 369 s each on 8 vCPUs (AMD EPYC, Intel Xeon).", "vdW-DF2 relaxation, 2 runs (86 atoms): 800 to 1,519 s each on 8 vCPUs (Intel Xeon).", "vdW-DF2 single point, 2 runs (86 atoms): 140 to 267 s each on 8 vCPUs (AMD EPYC, Intel Xeon)."]}